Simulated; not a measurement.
{"formula": "Sc2Si2O7", "space_group": "Fd-3m", "property": "point defect", "of": {"defect": "interstitial Sc"}, "method": {"name": "HSE06 supercell at one k-point, with the atoms held where r²SCAN left them after a search in PBEsol, and corrected for its size", "program": "VASP 6.6.1, with our DFT code for the band gap and the permittivities, and pydefect 0.10.1 for the correction", "known_error": "This sort of defect wasn't checked systematically, but donors' levels deeper than 0.1 eV were 0.3 eV from measured ones on average, and anion vacancies' 0.5 eV."}, "notes": ["Charges from +3 to −1 were calculated, in a supercell of 88 atoms whose images lie 9.3 Å apart. There, at one mean-value k-point, away from Γ, VASP relaxed twelve defect structures with PBEsol, and then, with r²SCAN, the best at each charge that the defect held. A relaxation stops, often at its first step in the second functional, once it is predicted to gain under 4 meV more in the first or 8 meV in the second, and that gain is counted. One that runs out of steps may have up to 50 meV left. The size correction (after Kumagai and Oba) uses a static permittivity of 23.", "VASP then ran HSE06 on five of the defect's structures and on the perfect cell, with the atoms held. Those are the states that were stable in r²SCAN or might become so, with any other spin that lay lowest in PBEsol but that neither of the two could hold, and the hybrid hasn't tested any other charge. The valence-band top is the perfect cell's highest level, moved by r²SCAN's step from its k-point to the true top, and the gap of 5.7 eV is HSE06's by our DFT code.", "Where Sc has a partly filled d or f shell, its levels are less sure, since its structures and spins come from semilocal functionals, and a hybrid too can misplace such a shell.", "Each charge's spin was chosen at a k-point that splits degenerate levels, and in PBEsol unless another came close there, so a higher one may be the true one. Only its likeliest places were calculated, so a lower one may have been missed. Only the nearest neighbours are listed, so longer bonds may be left out.", "The remaining notes are on the crystal's structure and ground state.", "The measured crystal that matches it was made under high pressure, and may be only metastable at normal pressure.", "A real form can lie above another if it is made at high pressure or temperature. DFT can also misrank two forms, as r²SCAN puts rutile above anatase, and hcp Co above bcc.", "The gap in r²SCAN is typically 20 to 30% too narrow, by our tests."], "caution": "Some of these results are doubtful; see the notes after them.", "structure": {"origin_choice": 2, "cell": {"a": 9.286}, "sites": [["Sc", "16c", 0, 0, 0], ["Si", "16d", 0.5, 0.5, 0.5], ["O", "8a", 0.125, 0.125, 0.125], ["O", "48f", 0.4261, 0.125, 0.125]], "relaxed_in": "r²SCAN", "starting_structure": "a measured one from the Crystallography Open Database"}, "values": {"host_band_gap_eV": 5.67, "stable_charges": [3, 2, 1, 0], "further_charges_may_be_stable": true, "transition_levels": [{"charges": "+3/+2", "above_valence_band_eV": 3.9, "below_conduction_band_eV": 1.78}, {"charges": "+2/+1", "above_valence_band_eV": 4.18, "below_conduction_band_eV": 1.5}, {"charges": "+1/0", "above_valence_band_eV": 5.2, "below_conduction_band_eV": 0.47}]}, "ground_state": {"method": "r²SCAN", "program": "our DFT code", "energy_above_hull_meV_per_atom": 68, "magnetic_order": "none"}, "notes_on_the_results": {"notes": ["The study in r²SCAN has these doubts. At a charge of −1, but for the move of the conduction-band bottom to HSE06's, electrons are bound hardly more deeply than in the perfect crystal, if at all, and may lie on the host. So that charge isn't counted. Whether a charge more negative than 0 is stable isn't known, since that turns on an energy that this method can't give. The hybrid ran only on its structures, so a level beside a charge of −1 isn't settled here either.", "As the Fermi level rises through the gap, the defect's charge goes from +3 to +2, then +1, then 0. (+3/+2) lies 3.90 eV above the valence-band top and 1.78 eV below the conduction-band bottom. (+2/+1) lies 4.18 eV above the valence-band top and 1.50 eV below the conduction-band bottom. (+1/0) lies 5.20 eV above the valence-band top and 0.47 eV below the conduction-band bottom. No negative state was found to be stable in the gap (though the crossing (0/−1) lies only 0.08 eV inside the conduction band).", "Counting from the valence-band top, the study from r²SCAN's energies, in the same gap, has (+3/+2) at 3.78 eV; (+2/+1) at 4.01 eV; (+1/0) at 4.96 eV; (0/−1) at 5.19 eV. Not all of that study's levels are settled.", "At a charge of +3, it has 7 O at 2.00 to 2.14 Å. At a charge of +2, with one unpaired electron and 78% of the atoms' spin on two Sc, it has 7 O at 2.02 to 2.18 Å. At a charge of +1, with two unpaired electrons and 89% of the atoms' spin on four Sc, it has 7 O at 2.02 to 2.21 Å. At a charge of 0, with one unpaired electron and 84% of the atoms' spin on four Sc, it has 7 O at 1.99 to 2.22 Å.", "HSE06 often makes so wide a gap too narrow, by a few tenths of an eV or, in the widest, by over 2 eV, so levels may lie further from one edge or both than is given, and one just inside the true gap may be missed.", "The remaining notes are on the crystal's structure and ground state.", "The crystal lies 68 meV per atom above another structure of this formula, a measured one (COD 1528085) in space group C2/m."]}, "run_times": {"this_property": ["Our DFT code, r²SCAN single point (22 atoms, 4×4×4 k-mesh): 7 s on 4 vCPUs (AMD EPYC).", "Our DFT code, HSE06 single point with band energies (22 atoms, 3×3×3 k-mesh, bands at 3 k-points): 28 s on 16 vCPUs (AMD EPYC).", "Our DFT code, r²SCAN single point with band energies (22 atoms, 5×5×5 k-mesh, bands at 4 k-points): 4 s on 4 vCPUs (Intel Xeon 6975P-C).", "Our DFT code, r²SCAN DFPT Γ-point phonons, permittivity and Born charges with their ground state (22 atoms, 4×4×4 k-mesh, further k-points of its own for the field's response): 33 s on 16 vCPUs (AMD EPYC).", "pydefect, finite-size charge corrections, 19 runs: 2 to 3 s each on 4 vCPUs (AMD EPYC), summing to 40 s.", "Its runs, timed or not, include those on the perfect crystal, and the semilocal search for the defect's structures."]}}